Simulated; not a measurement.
{"formula": "SrIrSiO6", "space_group": "P312", "property": "Mössbauer parameters", "of": {"nucleus": "193Ir"}, "method": {"name": "r²SCAN", "program": "dft", "known_error": "These runs use the DFT code's usual PAW data, as the ground state did."}, "notes": ["The hyperfine field rests on the calculated magnetic order, leaves out its orbital and dipolar parts, which can be as large, and isn't given as a value. It has hardly been tested at this nucleus, and may be several times off.", "Spin–orbit coupling is left out, which can move the gradients at and beside Ir. In our tests it moved some heavy elements' by next to nothing, and Bi's in Bi₂Se₃ by over half.", "The gradients are those of the magnetic state, whose order, uneven filling of the orbitals or slight distortion can give a site a gradient or an asymmetry that the structure's symmetry forbids.", "The gradient at Ir depends on how its open d shell is filled, which spin–orbit coupling, left out here, can change. In our tests on four salts of Fe with nearly degenerate d orbitals, the splittings were mostly 1.6 to 3 times too large.", "The remaining notes are on the crystal's structure and ground state.", "The magnetic orders were compared without spin–orbit coupling, which is strong on Ir, and can change which is lowest.", "r²SCAN can choose the wrong magnetic order, or give one to a crystal that really has none."], "caution": "The crystal's structure or ground state is in some doubt; see the notes after the results.", "structure": {"cell": {"a": 4.951, "c": 5.405}, "sites": [["Sr", "1a", 0, 0, 0], ["Ir", "1d", "1/3", "2/3", 0.5], ["Si", "1f", "2/3", "1/3", 0.5], ["O", "6l", 0.386, 0.0212, 0.3124]], "relaxed_in": "r²SCAN", "starting_structure": "a calculated one from the Alexandria database"}, "values": {"sites": {"Ir": {"isomer_shift_mm_per_s": 0.76, "quadrupole_splitting_mm_per_s": 1.35, "Vzz_1e21_V_per_m2": 8.71, "asymmetry": 0.13, "Vzz_axis": "along c", "contact_hyperfine_field_T": null}}}, "ground_state": {"method": "r²SCAN", "program": "dft", "energy_above_hull_meV_per_atom": 76, "magnetic_order": "antiferromagnetic"}, "notes_on_the_results": {"notes": ["The parameters are for atoms at rest. Velocities are for the γ ray of 73 keV. The splitting has the sign of eQVzz, for the ground level's tabulated quadrupole moment Q of +751 mb (Stone, IAEA, INDC(NDS)-0833, 2021).", "At Ir the calculation gives a contact hyperfine field of size 79.4 T.", "By Löwdin's projections in the DFT code, Ir's d orbitals hold 6.57 electrons, and dxy + dx²−y² − (dxz + dyz)/2 − dz² is −0.05, with z along the axis of Vzz. These counts move charge from anions to cations, so they compare only between sites with like neighbours, and to about 0.03 electron. A positive imbalance makes Vzz more positive, but uneven p orbitals, which aren't counted, often outweigh it.", "The isomer shift is against Ir metal, from the density at the nucleus by a straight line that is fitted to the measured shifts of 7 sites. So few sites make the known error itself unsure, and five of them are complex ions, which we calculated in salts of our own choice.", "The remaining notes are on the crystal's structure and ground state.", "Without a U, the gap in r²SCAN of a compound with moments on an open d shell can be several times too narrow."]}, "run_times": {"this_property": ["r²SCAN single point with electric field gradients (18 atoms, 168 k-points, spin-polarised): 3.3 min on 4 vCPUs (Intel Xeon).", "r²SCAN single point (18 atoms, 168 k-points, spin-polarised): 24 s on 16 vCPUs (AMD EPYC).", "Together these used 20 vCPU-minutes."]}}